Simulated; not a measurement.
{"formula": "TaNbZn4", "space_group": "F-43m", "property": "relaxed structure and formation energy", "method": {"name": "r²SCAN", "program": "dft", "known_error": "On alloys and other crystals with few anions or none in our tests, it missed measured formation enthalpies by 0.05 eV per atom and volumes by 1.5% on average. Its competing phases and elements may have used any of our builds. Put on one zero, their energies agreed within 0.13 meV per atom in nine of ten, but about one magnetic run in fifty ended in another state."}, "notes": ["A learned potential took the relaxation's first steps, and DFT finished it. No distortion of lower symmetry was looked for, except any that an order of spins or orbitals brings, so the crystal may be unstable against one.", "The values with spin–orbit coupling rest on a further run, with no atom moved. All the others leave it out.", "The hull is built from a list of measured and predicted phases of these elements, in the same method. Most of those were relaxed by a learned potential and then loosely by DFT, which in a few left the potential's cell as it was.", "In our tests the cohesive energies of 22 transition metals missed by 0.4 eV per atom on average, and a compound carries its elements' errors in proportion.", "The states at the Fermi level are averaged over about 0.1 eV.", "The formation energy is relative to bcc Ta, bcc Nb and hcp Zn.", "Our list of phases has no other structure of this formula, so none was compared."], "values": {"formation_energy_eV_per_atom": -0.194, "energy_above_hull_meV_per_atom": 2, "cohesive_energy_eV_per_atom": 3.57, "band_gap_eV": 0.0, "states_at_fermi_level_per_eV_per_atom": 0.38, "unenhanced_sommerfeld_coefficient_mJ_per_K2_per_mol_of_atoms": 0.88, "density_g_per_cm3": 10.13, "volume_Å3_per_atom": 14.62, "magnetic_order": "none", "formation_energy_with_spin_orbit_eV_per_atom": -0.194, "band_gap_with_spin_orbit_eV": 0.0, "states_at_fermi_level_with_spin_orbit_per_eV_per_atom": 0.38, "dimensions_of_bonding": 3, "is_polar": false, "nearest_neighbours_Å": {"Zn–Zn": 2.49, "Nb–Zn": 2.92, "Ta–Zn": 2.92}, "neighbours": {"Ta": "12 Zn at 2.92 Å and 4 Nb at 3.05 Å", "Nb": "12 Zn at 2.92 Å and 4 Ta at 3.05 Å", "Zn": "6 Zn at 2.49 Å, 3 Ta at 2.92 Å and 3 Nb at 2.92 Å [icosahedron]"}, "lowest_mixture_of_other_formulas": [{"formula": "TaZn2", "space_group": "P6_3/mmc", "share_of_atoms": 0.5, "formation_energy_eV_per_atom": -0.16, "structure_is_from": "the Materials Project"}, {"formula": "NbZn2", "space_group": "P6_3/mmc", "share_of_atoms": 0.5, "formation_energy_eV_per_atom": -0.232, "structure_is_from": "the Materials Project"}], "energy_above_that_mixture_meV_per_atom": 2}, "structure": {"cell": {"a": 7.053}, "sites": [["Ta", "4a", 0, 0, 0], ["Nb", "4c", 0.25, 0.25, 0.25], ["Zn", "16e", 0.625, 0.625, 0.625]], "relaxed_in": "r²SCAN", "before_relaxation": {"source": "a calculated one from the Alexandria database", "space_group": "F-43m", "cell": {"a": 7.122}, "sites": [["Ta", "4a", 0, 0, 0], ["Nb", "4c", 0.25, 0.25, 0.25], ["Zn", "16e", 0.625, 0.625, 0.625]]}}, "notes_on_the_results": {"notes": ["The relaxed crystal is itself among the listed phases, one from Alexandria.", "No lower state came from starting with parallel or opposed spins."]}, "run_times": {"relaxation_and_ground_state": ["The learned potential PET-MAD, first guess at the structure, which DFT may not use (6 atoms): 16 s on 4 vCPUs (AMD EPYC).", "r²SCAN single point, 10 runs: from 5 s (6 atoms, 7×7×7 k-mesh, light settings) to 31 s (12 atoms, 256 k-points, spin-polarised, light settings) on 4 vCPUs (AMD EPYC), summing to 1.8 min.", "r²SCAN relaxation (6 atoms, 432 k-points, 5 steps): 10 s on 4 vCPUs (AMD EPYC).", "r²SCAN single point with band energies (6 atoms, 8×8×8 k-mesh, bands at 96 k-points): 12 s on 4 vCPUs (AMD EPYC).", "r²SCAN single point with density of states (6 atoms, 6×6×6 k-mesh, 12×12×12 k-mesh for the density of states): 9 s on 4 vCPUs (AMD EPYC).", "r²SCAN+SOC single point with density of states (6 atoms, 6×6×6 k-mesh, 12×12×12 k-mesh for the density of states): 11 s on 16 vCPUs (AMD EPYC).", "Together these used 13 vCPU-minutes."]}}